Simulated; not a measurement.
{"material": "amorphous Ge₀.₈Si₀.₂O₂ on 4H-SiC", "family": "amorphous insulators on GaN and silicon carbide", "design": {"channel": "4H-SiC", "host": "Ge", "guest": "Si", "share": 0.2, "nitrogen": 0}, "what": "one periodic stack of amorphous Ge₀.₈Si₀.₂O₂ and 4H-SiC(0001), with two interfaces", "formula": "C120Ge28H24O82Si127", "method": "Quenched from the melt with the learned potential PET-MAD, and partly relaxed in r²SCAN with the channel's inner planes held. The barriers use this stack's line-up, HSE06 edges for the channel, and dielectric-dependent PBE0 edges for the vibrating glass. The channel is two mirrored halves, whose backs are capped with hydrogen and face each other across a gap.", "check_against_measurements": {"summary": "Barriers for holes were compared with 18 photoemission values from three groups, mostly of simple oxides on GaN. A change of insulator within one group's values was 0.63 eV off, against 1.03 eV for predicting no change, but among the metal oxides alone it was hardly better than predicting no change. Barriers for electrons failed the same check (1.6 eV off, no better than no change), and oxynitrides, the interface's own dipole and the other properties are unchecked.", "properties": {"barrier for holes": {"bar": "missed, with an error in a change of 0.63 eV, where 0.5 was allowed and predicting no change gives 1.03", "least_change_taken_as_resolved": "0.65 eV"}}, "failed": {"barrier for electrons": "an error in a change of 1.63 eV, against a bar of 0.50 and 1.60 for predicting no change"}}, "known_limit": "Against 12 measured cases on GaN and SiC, ten of this method's conduction edges were within about 0.8 eV, as often high as low. MgO's was about 3 eV too low, and that of an oxide of Al and Ti 1.5 eV too high. So a change in the barrier for electrons between insulators was no better than predicting none.", "caveats": ["By our own rule, a cell is partly crystallised if its cations' strongest Bragg peak is over half a perfect crystal's. Glassy ones have 0.15 to 0.4 of it, and some lie between.", "The hybrid's gaps of these glasses can miss those of real films by about 2 eV either way. Silica's is 9.9 eV against a measured 8.9 (Afanas'ev and Stesmans, 2000), and MgO's barriers on GaN are 2.3 eV for holes and 0.1 for electrons, against a measured 1.2 and 2.8 (Supardan and colleagues, 2019)."], "quench_ps": 13.8, "partly_crystallised": false, "strongest_bragg_peak_of_the_cations": 0.202, "barriers_ev": {"electrons": 0.673, "holes": 3.326}, "r2scan_gap_at_one_k_point_ev": 2.822, "largest_force_left_ev_angstrom": 0.08, "structure_from_learned_potential": {"lattice_angstrom": [[9.228, 5.328, 0.0], [-9.228, 5.328, 0.0], [0.0, 0.0, 48.543]], "sites_fractional": [["Si", 0.0003, 0.501, 0.5631], ["Si", 0.1678, 0.8347, 0.5642], ["Si", 0.9941, 0.9946, 0.5666], ["Si", 0.1682, 0.3386, 0.5655], ["Si", 0.3348, 0.6703, 0.5651], ["Si", 0.339, 0.17, 0.5661], ["Si", 0.5015, 0.4987, 0.5657], ["Si", 0.6672, 0.8318, 0.5643], ["Si", 0.5009, 0.0003, 0.565], ["Si", 0.6724, 0.3408, 0.5639], ["Si", 0.8363, 0.6673, 0.5624], ["Si", 0.8382, 0.1669, 0.5636], ["C", 0.1682, 0.6679, 0.5514], ["C", 0.3351, 0.0026, 0.5519], ["C", 0.166, 0.1662, 0.5546], ["C", 0.3366, 0.5033, 0.5526], ["C", 0.5018, 0.8347, 0.5517], ["C", 0.502, 0.3345, 0.5517], ["C", 0.6667, 0.6649, 0.5517], ["C", 0.8334, 0.998, 0.5511], ["C", 0.6686, 0.1688, 0.5531], ["C", 0.8361, 0.5018, 0.5495], ["C", 0.0024, 0.8357, 0.5516], ["C", 0.0026, 0.3355, 0.5511], ["Si", 0.167, 0.6669, 0.5126], ["Si", 0.3337, 0.0008, 0.513], ["Si", 0.1662, 0.1662, 0.5139], ["Si", 0.334, 0.5008, 0.5132], ["Si", 0.5002, 0.8335, 0.5128], ["Si", 0.5002, 0.3335, 0.5128], ["Si", 0.666, 0.6659, 0.5127], ["Si", 0.8335, 0.9993, 0.5126], ["Si", 0.6666, 0.1668, 0.5131], ["Si", 0.8336, 0.5002, 0.5117], ["Si", 0.0007, 0.8343, 0.5127], ["Si", 0.0008, 0.3338, 0.5125], ["C", 0.1667, 0.5, 0.4998], ["C", 0.3333, 0.8333, 0.4998], ["C", 0.1667, 1.0, 0.4998], ["C", 0.3333, 0.3333, 0.4998], ["C", 0.5, 0.6667, 0.4998], ["C", 0.5, 0.1667, 0.4998], ["C", 0.6667, 0.5, 0.4998], ["C", 0.8333, 0.8333, 0.4998], ["C", 0.6667, 1.0, 0.4998], ["C", 0.8333, 0.3333, 0.4998], ["C", 0.0, 0.6667, 0.4998], ["C", 0.0, 0.1667, 0.4998], ["Si", 0.1667, 0.5, 0.4608], ["Si", 0.3333, 0.8333, 0.4608], ["Si", 0.1667, 1.0, 0.4608], ["Si", 0.3333, 0.3333, 0.4608], ["Si", 0.5, 0.6667, 0.4608], ["Si", 0.5, 0.1667, 0.4608], ["Si", 0.6667, 0.5, 0.4608], ["Si", 0.8333, 0.8333, 0.4608], ["Si", 0.6667, 1.0, 0.4608], ["Si", 0.8333, 0.3333, 0.4608], ["Si", 0.0, 0.6667, 0.4608], ["Si", 0.0, 0.1667, 0.4608], ["C", 0.1667, 0.6667, 0.4478], ["C", 0.3333, 0.0, 0.4478], ["C", 0.1667, 0.1667, 0.4478], ["C", 0.3333, 0.5, 0.4478], ["C", 0.5, 0.8333, 0.4478], ["C", 0.5, 0.3333, 0.4478], ["C", 0.6667, 0.6667, 0.4478], ["C", 0.8333, 0.0, 0.4478], ["C", 0.6667, 0.1667, 0.4478], ["C", 0.8333, 0.5, 0.4478], ["C", 0.0, 0.8333, 0.4478], ["C", 0.0, 0.3333, 0.4478], ["Si", 0.1667, 0.6667, 0.4089], ["Si", 0.3333, 0.0, 0.4089], ["Si", 0.1667, 0.1667, 0.4089], ["Si", 0.3333, 0.5, 0.4089], ["Si", 0.5, 0.8333, 0.4089], ["Si", 0.5, 0.3333, 0.4089], ["Si", 0.6667, 0.6667, 0.4089], ["Si", 0.8333, 0.0, 0.4089], ["Si", 0.6667, 0.1667, 0.4089], ["Si", 0.8333, 0.5, 0.4089], ["Si", 0.0, 0.8333, 0.4089], ["Si", 0.0, 0.3333, 0.4089], ["C", 1.0, 0.5, 0.3961], ["C", 0.1667, 0.8333, 0.3961], ["C", 0.0, 0.0, 0.3961], ["C", 0.1667, 0.3333, 0.3961], ["C", 0.3333, 0.6667, 0.3961], ["C", 0.3333, 0.1667, 0.3961], ["C", 0.5, 0.5, 0.3961], ["C", 0.6667, 0.8333, 0.3961], ["C", 0.5, 1.0, 0.3961], ["C", 0.6667, 0.3333, 0.3961], ["C", 0.8333, 0.6667, 0.3961], ["C", 0.8333, 0.1667, 0.3961], ["Si", 1.0, 0.5, 0.3571], ["Si", 0.1667, 0.8333, 0.3571], ["Si", 0.0, 0.0, 0.3571], ["Si", 0.1667, 0.3333, 0.3571], ["Si", 0.3333, 0.6667, 0.3571], ["Si", 0.3333, 0.1667, 0.3571], ["Si", 0.5, 0.5, 0.3571], ["Si", 0.6667, 0.8333, 0.3571], ["Si", 0.5, 1.0, 0.3571], ["Si", 0.6667, 0.3333, 0.3571], ["Si", 0.8333, 0.6667, 0.3571], ["Si", 0.8333, 0.1667, 0.3571], ["C", 0.1667, 0.6667, 0.3441], ["C", 0.3333, 0.0, 0.3441], ["C", 0.1667, 0.1667, 0.3441], ["C", 0.3333, 0.5, 0.3441], ["C", 0.5, 0.8333, 0.3441], ["C", 0.5, 0.3333, 0.3441], ["C", 0.6667, 0.6667, 0.3441], ["C", 0.8333, 0.0, 0.3441], ["C", 0.6667, 0.1667, 0.3441], ["C", 0.8333, 0.5, 0.3441], ["C", 0.0, 0.8333, 0.3441], ["C", 0.0, 0.3333, 0.3441], ["H", 0.1667, 0.6667, 0.322], ["H", 0.3333, 0.0, 0.322], ["H", 0.1667, 0.1667, 0.322], ["H", 0.3333, 0.5, 0.322], ["H", 0.5, 0.8333, 0.322], ["H", 0.5, 0.3333, 0.322], ["H", 0.6667, 0.6667, 0.322], ["H", 0.8333, 0.0, 0.322], ["H", 0.6667, 0.1667, 0.322], ["H", 0.8333, 0.5, 0.322], ["H", 0.0, 0.8333, 0.322], ["H", 0.0, 0.3333, 0.322], ["Si", 0.9969, 0.5006, 0.9997], ["Si", 0.1621, 0.8343, 0.0018], ["Si", 0.0012, 0.005, 0.0032], ["Si", 0.1666, 0.3384, 0.0017], ["Si", 0.3263, 0.6665, 0.0019], ["Si", 0.3291, 0.1755, 0.9974], ["Si", 0.5028, 0.5138, 0.9989], ["Si", 0.6675, 0.8414, 0.0005], ["Si", 0.4894, 0.9929, 0.9977], ["Si", 0.6707, 0.3426, 0.997], ["Si", 0.8339, 0.6741, 0.0013], ["Si", 0.8331, 0.1667, 0.9992], ["C", 0.1611, 0.6671, 0.014], ["C", 0.3313, 0.0063, 0.0114], ["C", 0.1678, 0.1723, 0.0139], ["C", 0.3343, 0.5042, 0.0138], ["C", 0.4971, 0.8344, 0.0131], ["C", 0.5013, 0.3405, 0.01], ["C", 0.6678, 0.6742, 0.0131], ["C", 0.8331, 0.0041, 0.014], ["C", 0.6621, 0.1672, 0.0097], ["C", 0.8323, 0.5041, 0.0126], ["C", 0.9988, 0.8368, 0.015], ["C", 0.9968, 0.3346, 0.0129], ["Si", 0.1652, 0.6663, 0.0523], ["Si", 0.3336, 0.002, 0.0512], ["Si", 0.1676, 0.1677, 0.0523], ["Si", 0.3341, 0.5007, 0.0522], ["Si", 0.4997, 0.8339, 0.0519], ["Si", 0.5004, 0.3345, 0.0506], ["Si", 0.6666, 0.6678, 0.052], ["Si", 0.833, 0.0008, 0.0524], ["Si", 0.6654, 0.1667, 0.0505], ["Si", 0.833, 0.5003, 0.0516], ["Si", 0.9997, 0.8334, 0.0529], ["Si", 0.999, 0.3332, 0.0518], ["C", 0.1667, 0.5, 0.0647], ["C", 0.3333, 0.8333, 0.0647], ["C", 0.1667, 1.0, 0.0647], ["C", 0.3333, 0.3333, 0.0647], ["C", 0.5, 0.6667, 0.0647], ["C", 0.5, 0.1667, 0.0647], ["C", 0.6667, 0.5, 0.0647], ["C", 0.8333, 0.8333, 0.0647], ["C", 0.6667, 1.0, 0.0647], ["C", 0.8333, 0.3333, 0.0647], ["C", 0.0, 0.6667, 0.0647], ["C", 0.0, 0.1667, 0.0647], ["Si", 0.1667, 0.5, 0.1037], ["Si", 0.3333, 0.8333, 0.1037], ["Si", 0.1667, 1.0, 0.1037], ["Si", 0.3333, 0.3333, 0.1037], ["Si", 0.5, 0.6667, 0.1037], ["Si", 0.5, 0.1667, 0.1037], ["Si", 0.6667, 0.5, 0.1037], ["Si", 0.8333, 0.8333, 0.1037], ["Si", 0.6667, 1.0, 0.1037], ["Si", 0.8333, 0.3333, 0.1037], ["Si", 0.0, 0.6667, 0.1037], ["Si", 0.0, 0.1667, 0.1037], ["C", 0.1667, 0.6667, 0.1167], ["C", 0.3333, 0.0, 0.1167], ["C", 0.1667, 0.1667, 0.1167], ["C", 0.3333, 0.5, 0.1167], ["C", 0.5, 0.8333, 0.1167], ["C", 0.5, 0.3333, 0.1167], ["C", 0.6667, 0.6667, 0.1167], ["C", 0.8333, 0.0, 0.1167], ["C", 0.6667, 0.1667, 0.1167], ["C", 0.8333, 0.5, 0.1167], ["C", 0.0, 0.8333, 0.1167], ["C", 0.0, 0.3333, 0.1167], ["Si", 0.1667, 0.6667, 0.1556], ["Si", 0.3333, 0.0, 0.1556], ["Si", 0.1667, 0.1667, 0.1556], ["Si", 0.3333, 0.5, 0.1556], ["Si", 0.5, 0.8333, 0.1556], ["Si", 0.5, 0.3333, 0.1556], ["Si", 0.6667, 0.6667, 0.1556], ["Si", 0.8333, 0.0, 0.1556], ["Si", 0.6667, 0.1667, 0.1556], ["Si", 0.8333, 0.5, 0.1556], ["Si", 0.0, 0.8333, 0.1556], ["Si", 0.0, 0.3333, 0.1556], ["C", 1.0, 0.5, 0.1685], ["C", 0.1667, 0.8333, 0.1685], ["C", 0.0, 0.0, 0.1685], ["C", 0.1667, 0.3333, 0.1685], ["C", 0.3333, 0.6667, 0.1685], ["C", 0.3333, 0.1667, 0.1685], ["C", 0.5, 0.5, 0.1685], ["C", 0.6667, 0.8333, 0.1685], ["C", 0.5, 1.0, 0.1685], ["C", 0.6667, 0.3333, 0.1685], ["C", 0.8333, 0.6667, 0.1685], ["C", 0.8333, 0.1667, 0.1685], ["Si", 1.0, 0.5, 0.2075], ["Si", 0.1667, 0.8333, 0.2075], ["Si", 0.0, 0.0, 0.2075], ["Si", 0.1667, 0.3333, 0.2075], ["Si", 0.3333, 0.6667, 0.2075], ["Si", 0.3333, 0.1667, 0.2075], ["Si", 0.5, 0.5, 0.2075], ["Si", 0.6667, 0.8333, 0.2075], ["Si", 0.5, 1.0, 0.2075], ["Si", 0.6667, 0.3333, 0.2075], ["Si", 0.8333, 0.6667, 0.2075], ["Si", 0.8333, 0.1667, 0.2075], ["C", 0.1667, 0.6667, 0.2205], ["C", 0.3333, 0.0, 0.2205], ["C", 0.1667, 0.1667, 0.2205], ["C", 0.3333, 0.5, 0.2205], ["C", 0.5, 0.8333, 0.2205], ["C", 0.5, 0.3333, 0.2205], ["C", 0.6667, 0.6667, 0.2205], ["C", 0.8333, 0.0, 0.2205], ["C", 0.6667, 0.1667, 0.2205], ["C", 0.8333, 0.5, 0.2205], ["C", 0.0, 0.8333, 0.2205], ["C", 0.0, 0.3333, 0.2205], ["H", 0.1667, 0.6667, 0.2425], ["H", 0.3333, 0.0, 0.2425], ["H", 0.1667, 0.1667, 0.2425], ["H", 0.3333, 0.5, 0.2425], ["H", 0.5, 0.8333, 0.2425], ["H", 0.5, 0.3333, 0.2425], ["H", 0.6667, 0.6667, 0.2425], ["H", 0.8333, 0.0, 0.2425], ["H", 0.6667, 0.1667, 0.2425], ["H", 0.8333, 0.5, 0.2425], ["H", 0.0, 0.8333, 0.2425], ["H", 0.0, 0.3333, 0.2425], ["Ge", 0.3298, 0.8393, 0.6134], ["O", 0.9798, 0.501, 0.5969], ["O", 0.8296, 0.8054, 0.8788], ["O", 0.2347, 0.542, 0.6498], ["Ge", 0.0005, 0.8489, 0.9544], ["O", 0.0091, 0.2688, 0.6475], ["O", 0.8282, 0.6312, 0.697], ["Ge", 0.3738, 0.7912, 0.9441], ["Ge", 0.8823, 0.6859, 0.6632], ["O", 0.3655, 0.6553, 0.6996], ["O", 0.3149, 0.1909, 0.9634], ["O", 0.1935, 0.7167, 0.7877], ["O", 0.1717, 0.3604, 0.5985], ["O", 0.2724, 0.9755, 0.7004], ["O", 0.0806, 0.0585, 0.8782], ["O", 0.3737, 0.4254, 0.9236], ["Si", 0.8468, 0.5185, 0.6095], ["O", 0.5436, 0.4935, 0.8202], ["O", 0.85, 0.64, 0.824], ["O", 0.8314, 0.1469, 0.9654], ["O", 0.8056, 0.3261, 0.9139], ["O", 0.6669, 0.8204, 0.5978], ["O", 0.3278, 0.8616, 0.6484], ["O", 0.3041, 0.3204, 0.6438], ["O", 0.8049, 0.3574, 0.6825], ["O", 0.6362, 0.6322, 0.914], ["Ge", 0.5973, 0.1664, 0.8383], ["O", 0.2988, 0.6554, 0.969], ["Ge", 0.5526, 0.6626, 0.8249], ["O", 0.4298, 0.1277, 0.8226], ["O", 0.994, 0.918, 0.8297], ["O", 0.7677, 0.7307, 0.6452], ["O", 0.1725, 0.3482, 0.9687], ["Ge", 0.203, 0.8476, 0.6738], ["Ge", 0.42, 0.1465, 0.7858], ["O", 0.6395, 0.8278, 0.7223], ["Ge", 0.4558, 0.0947, 0.708], ["O", 0.75, 0.036, 0.7641], ["Ge", 0.8519, 0.4437, 0.9414], ["O", 0.854, 0.9678, 0.926], ["O", 0.596, 0.1856, 0.7757], ["Ge", 0.9732, 0.0894, 0.9008], ["O", 0.8634, 0.1628, 0.5959], ["Ge", 0.8767, 0.586, 0.7292], ["O", 0.3999, 0.6616, 0.8118], ["O", 0.0666, 0.3926, 0.6991], ["O", 0.846, 0.6593, 0.5961], ["Ge", 0.1235, 0.8177, 0.7708], ["O", 0.0477, 0.731, 0.7391], ["O", 0.6941, 0.3693, 0.9631], ["Ge", 0.0022, 0.8853, 0.8643], ["Ge", 0.1817, 0.3757, 0.6341], ["Ge", 0.6843, 0.0072, 0.7298], ["O", 0.1025, 0.2253, 0.9209], ["Ge", 0.6581, 0.2701, 0.6603], ["O", 0.2633, 0.0024, 0.7703], ["Ge", 0.0919, 0.7526, 0.908], ["O", 0.6739, 0.8652, 0.9669], ["O", 0.8713, 0.5434, 0.6421], ["O", 0.0085, 0.0016, 0.9696], ["O", 0.262, 0.7833, 0.9172], ["O", 0.5169, 0.0032, 0.7291], ["Ge", 0.5377, 0.4023, 0.7437], ["O", 0.7218, 0.531, 0.7502], ["Ge", 0.6916, 0.4924, 0.8362], ["Ge", 0.8462, 0.1594, 0.6312], ["O", 0.3315, 0.6866, 0.5989], ["O", 0.8446, 0.6952, 0.9674], ["Ge", 0.8093, 0.8691, 0.6214], ["O", 0.0507, 0.8468, 0.6602], ["O", 0.6792, 0.5182, 0.8714], ["O", 0.8663, 0.1441, 0.8824], ["O", 0.4989, 0.4866, 0.5997], ["O", 0.4703, 0.5064, 0.7291], ["Si", 0.8954, 0.3304, 0.7063], ["O", 0.6473, 0.0275, 0.9242], ["O", 0.9359, 0.6042, 0.9216], ["O", 0.7926, 0.9883, 0.6439], ["O", 0.7194, 0.3488, 0.8323], ["O", 0.4311, 0.3065, 0.7726], ["O", 0.8199, 0.1557, 0.712], ["O", 0.5639, 0.6863, 0.8612], ["O", 0.6961, 0.3795, 0.5972], ["Si", 0.8763, 0.7898, 0.8099], ["O", 0.3785, 0.674, 0.7575], ["Si", 0.4975, 0.5849, 0.9338], ["O", 0.1201, 0.6689, 0.6861], ["Ge", 0.1963, 0.5567, 0.6845], ["O", 0.5892, 0.1305, 0.8739], ["O", 0.4588, 0.9541, 0.9643], ["Ge", 0.4427, 0.3363, 0.6222], ["O", 0.5171, 0.5522, 0.9661], ["O", 0.1435, 0.8272, 0.9683], ["O", 0.5084, 0.2707, 0.7184], ["O", 0.7204, 0.7878, 0.8086], ["O", 0.5699, 0.3598, 0.6476], ["Ge", 0.4695, 0.6687, 0.7281], ["Ge", 0.2438, 0.285, 0.9436], ["O", 0.487, 0.9868, 0.5988], ["Si", 0.6734, 0.6605, 0.8815], ["O", 0.1771, 0.8357, 0.598], ["Ge", 0.7244, 0.1578, 0.8976], ["O", 0.0864, 0.7834, 0.8727], ["O", 0.9637, 0.814, 0.7816], ["O", 0.6856, 0.0834, 0.8222], ["O", 0.9882, 0.4854, 0.9661], ["O", 0.061, 0.8905, 0.9211], ["O", 0.3632, 0.1833, 0.5999], ["O", 0.4692, 0.7189, 0.9277], ["O", 0.4636, 0.9068, 0.7888], ["Ge", 0.6378, 0.0544, 0.7874], ["O", 0.5338, 0.1099, 0.6759], ["Si", 0.7515, 0.002, 0.9456], ["Si", 0.3568, 0.7359, 0.7863], ["O", 0.9686, 0.9663, 0.6003], ["O", 0.7213, 0.2159, 0.6328], ["O", 0.8922, 0.4291, 0.7315]]}, "structure_after_r2scan": {"lattice_angstrom": [[9.228, 5.328, 0.0], [-9.228, 5.328, 0.0], [0.0, 0.0, 48.543]], "sites_fractional": [["Si", 0.9996, 0.4976, 0.5629], ["Si", 0.1672, 0.8312, 0.5642], ["Si", 0.993, 0.9907, 0.5666], ["Si", 0.1674, 0.3346, 0.5651], ["Si", 0.3337, 0.6659, 0.5648], ["Si", 0.3384, 0.1657, 0.5656], ["Si", 0.5007, 0.4945, 0.5656], ["Si", 0.6663, 0.8276, 0.5642], ["Si", 0.4998, 0.9963, 0.5651], ["Si", 0.6707, 0.3363, 0.5636], ["Si", 0.8354, 0.6638, 0.5625], ["Si", 0.8381, 0.1632, 0.5634], ["C", 0.1672, 0.6646, 0.5513], ["C", 0.3344, 0.999, 0.5518], ["C", 0.1654, 0.1628, 0.5546], ["C", 0.3361, 0.4996, 0.5525], ["C", 0.5013, 0.8313, 0.5517], ["C", 0.5012, 0.331, 0.5514], ["C", 0.6662, 0.6615, 0.5517], ["C", 0.8323, 0.9943, 0.5511], ["C", 0.6682, 0.1653, 0.5532], ["C", 0.835, 0.4987, 0.5495], ["C", 0.0015, 0.8322, 0.5517], ["C", 0.002, 0.3326, 0.5509], ["Si", 0.1667, 0.6662, 0.5126], ["Si", 0.3335, 1.0, 0.5129], ["Si", 0.1658, 0.1653, 0.5138], ["Si", 0.3341, 0.5003, 0.5132], ["Si", 0.5002, 0.8329, 0.5129], ["Si", 0.5001, 0.333, 0.5127], ["Si", 0.6659, 0.6652, 0.5127], ["Si", 0.8333, 0.9985, 0.5126], ["Si", 0.6665, 0.1661, 0.5131], ["Si", 0.8335, 0.4997, 0.5117], ["Si", 0.0006, 0.8336, 0.5127], ["Si", 0.0007, 0.3335, 0.5124], ["C", 0.1667, 0.5, 0.4998], ["C", 0.3333, 0.8333, 0.4998], ["C", 0.1667, 1.0, 0.4998], ["C", 0.3333, 0.3333, 0.4998], ["C", 0.5, 0.6667, 0.4998], ["C", 0.5, 0.1667, 0.4998], ["C", 0.6667, 0.5, 0.4998], ["C", 0.8333, 0.8333, 0.4998], ["C", 0.6667, 1.0, 0.4998], ["C", 0.8333, 0.3333, 0.4998], ["C", 0.0, 0.6667, 0.4998], ["C", 0.0, 0.1667, 0.4998], ["Si", 0.1667, 0.5, 0.4608], ["Si", 0.3333, 0.8333, 0.4608], ["Si", 0.1667, 1.0, 0.4608], ["Si", 0.3333, 0.3333, 0.4608], ["Si", 0.5, 0.6667, 0.4608], ["Si", 0.5, 0.1667, 0.4608], ["Si", 0.6667, 0.5, 0.4608], ["Si", 0.8333, 0.8333, 0.4608], ["Si", 0.6667, 1.0, 0.4608], ["Si", 0.8333, 0.3333, 0.4608], ["Si", 0.0, 0.6667, 0.4608], ["Si", 0.0, 0.1667, 0.4608], ["C", 0.1667, 0.6667, 0.4478], ["C", 0.3333, 0.0, 0.4478], ["C", 0.1667, 0.1667, 0.4478], ["C", 0.3333, 0.5, 0.4478], ["C", 0.5, 0.8333, 0.4478], ["C", 0.5, 0.3333, 0.4478], ["C", 0.6667, 0.6667, 0.4478], ["C", 0.8333, 0.0, 0.4478], ["C", 0.6667, 0.1667, 0.4478], ["C", 0.8333, 0.5, 0.4478], ["C", 0.0, 0.8333, 0.4478], ["C", 0.0, 0.3333, 0.4478], ["Si", 0.1667, 0.6667, 0.4089], ["Si", 0.3333, 0.0, 0.4089], ["Si", 0.1667, 0.1667, 0.4089], ["Si", 0.3333, 0.5, 0.4089], ["Si", 0.5, 0.8333, 0.4089], ["Si", 0.5, 0.3333, 0.4089], ["Si", 0.6667, 0.6667, 0.4089], ["Si", 0.8333, 0.0, 0.4089], ["Si", 0.6667, 0.1667, 0.4089], ["Si", 0.8333, 0.5, 0.4089], ["Si", 0.0, 0.8333, 0.4089], ["Si", 0.0, 0.3333, 0.4089], ["C", 1.0, 0.5, 0.3961], ["C", 0.1667, 0.8333, 0.3961], ["C", 0.0, 0.0, 0.3961], ["C", 0.1667, 0.3333, 0.3961], ["C", 0.3333, 0.6667, 0.3961], ["C", 0.3333, 0.1667, 0.3961], ["C", 0.5, 0.5, 0.3961], ["C", 0.6667, 0.8333, 0.3961], ["C", 0.5, 1.0, 0.3961], ["C", 0.6667, 0.3333, 0.3961], ["C", 0.8333, 0.6667, 0.3961], ["C", 0.8333, 0.1667, 0.3961], ["Si", 1.0, 0.5, 0.3571], ["Si", 0.1667, 0.8333, 0.3571], ["Si", 0.0, 0.0, 0.3571], ["Si", 0.1667, 0.3333, 0.3571], ["Si", 0.3333, 0.6667, 0.3571], ["Si", 0.3333, 0.1667, 0.3571], ["Si", 0.5, 0.5, 0.3571], ["Si", 0.6667, 0.8333, 0.3571], ["Si", 0.5, 1.0, 0.3571], ["Si", 0.6667, 0.3333, 0.3571], ["Si", 0.8333, 0.6667, 0.3571], ["Si", 0.8333, 0.1667, 0.3571], ["C", 0.1667, 0.6667, 0.3441], ["C", 0.3333, 0.0, 0.3441], ["C", 0.1667, 0.1667, 0.3441], ["C", 0.3333, 0.5, 0.3441], ["C", 0.5, 0.8333, 0.3441], ["C", 0.5, 0.3333, 0.3441], ["C", 0.6667, 0.6667, 0.3441], ["C", 0.8333, 0.0, 0.3441], ["C", 0.6667, 0.1667, 0.3441], ["C", 0.8333, 0.5, 0.3441], ["C", 0.0, 0.8333, 0.3441], ["C", 0.0, 0.3333, 0.3441], ["H", 0.1667, 0.6667, 0.322], ["H", 0.3333, 0.0, 0.322], ["H", 0.1667, 0.1667, 0.322], ["H", 0.3333, 0.5, 0.322], ["H", 0.5, 0.8333, 0.322], ["H", 0.5, 0.3333, 0.322], ["H", 0.6667, 0.6667, 0.322], ["H", 0.8333, 0.0, 0.322], ["H", 0.6667, 0.1667, 0.322], ["H", 0.8333, 0.5, 0.322], ["H", 0.0, 0.8333, 0.322], ["H", 0.0, 0.3333, 0.322], ["Si", 0.9959, 0.4974, 0.9998], ["Si", 0.1627, 0.8324, 0.0016], ["Si", 0.0011, 0.0031, 0.003], ["Si", 0.1652, 0.3353, 0.0014], ["Si", 0.3263, 0.6639, 0.0017], ["Si", 0.3294, 0.1726, 0.9979], ["Si", 0.5022, 0.51, 0.9992], ["Si", 0.667, 0.8379, 0.0009], ["Si", 0.49, 0.9908, 0.9978], ["Si", 0.6699, 0.3402, 0.9973], ["Si", 0.8335, 0.6711, 0.001], ["Si", 0.8327, 0.1638, 0.9991], ["C", 0.1613, 0.6651, 0.0137], ["C", 0.3317, 0.004, 0.0114], ["C", 0.1673, 0.17, 0.0139], ["C", 0.3332, 0.5012, 0.0135], ["C", 0.4969, 0.832, 0.0131], ["C", 0.5008, 0.338, 0.0103], ["C", 0.6674, 0.6712, 0.0131], ["C", 0.833, 0.0018, 0.014], ["C", 0.6625, 0.1654, 0.0095], ["C", 0.8322, 0.5023, 0.0127], ["C", 0.9989, 0.8348, 0.0147], ["C", 0.9964, 0.3321, 0.0128], ["Si", 0.165, 0.6658, 0.0522], ["Si", 0.3336, 0.0014, 0.0512], ["Si", 0.1674, 0.1673, 0.0523], ["Si", 0.3338, 0.5001, 0.052], ["Si", 0.4995, 0.8332, 0.0519], ["Si", 0.5003, 0.334, 0.0507], ["Si", 0.6667, 0.6673, 0.052], ["Si", 0.8332, 0.0004, 0.0524], ["Si", 0.6654, 0.1662, 0.0505], ["Si", 0.8331, 0.5002, 0.0516], ["Si", 0.9996, 0.833, 0.0527], ["Si", 0.9989, 0.3326, 0.0518], ["C", 0.1667, 0.5, 0.0647], ["C", 0.3333, 0.8333, 0.0647], ["C", 0.1667, 1.0, 0.0647], ["C", 0.3333, 0.3333, 0.0647], ["C", 0.5, 0.6667, 0.0647], ["C", 0.5, 0.1667, 0.0647], ["C", 0.6667, 0.5, 0.0647], ["C", 0.8333, 0.8333, 0.0647], ["C", 0.6667, 1.0, 0.0647], ["C", 0.8333, 0.3333, 0.0647], ["C", 0.0, 0.6667, 0.0647], ["C", 0.0, 0.1667, 0.0647], ["Si", 0.1667, 0.5, 0.1037], ["Si", 0.3333, 0.8333, 0.1037], ["Si", 0.1667, 1.0, 0.1037], ["Si", 0.3333, 0.3333, 0.1037], ["Si", 0.5, 0.6667, 0.1037], ["Si", 0.5, 0.1667, 0.1037], ["Si", 0.6667, 0.5, 0.1037], ["Si", 0.8333, 0.8333, 0.1037], ["Si", 0.6667, 1.0, 0.1037], ["Si", 0.8333, 0.3333, 0.1037], ["Si", 0.0, 0.6667, 0.1037], ["Si", 0.0, 0.1667, 0.1037], ["C", 0.1667, 0.6667, 0.1167], ["C", 0.3333, 0.0, 0.1167], ["C", 0.1667, 0.1667, 0.1167], ["C", 0.3333, 0.5, 0.1167], ["C", 0.5, 0.8333, 0.1167], ["C", 0.5, 0.3333, 0.1167], ["C", 0.6667, 0.6667, 0.1167], ["C", 0.8333, 0.0, 0.1167], ["C", 0.6667, 0.1667, 0.1167], ["C", 0.8333, 0.5, 0.1167], ["C", 0.0, 0.8333, 0.1167], ["C", 0.0, 0.3333, 0.1167], ["Si", 0.1667, 0.6667, 0.1556], ["Si", 0.3333, 0.0, 0.1556], ["Si", 0.1667, 0.1667, 0.1556], ["Si", 0.3333, 0.5, 0.1556], ["Si", 0.5, 0.8333, 0.1556], ["Si", 0.5, 0.3333, 0.1556], ["Si", 0.6667, 0.6667, 0.1556], ["Si", 0.8333, 0.0, 0.1556], ["Si", 0.6667, 0.1667, 0.1556], ["Si", 0.8333, 0.5, 0.1556], ["Si", 0.0, 0.8333, 0.1556], ["Si", 0.0, 0.3333, 0.1556], ["C", 1.0, 0.5, 0.1685], ["C", 0.1667, 0.8333, 0.1685], ["C", 0.0, 0.0, 0.1685], ["C", 0.1667, 0.3333, 0.1685], ["C", 0.3333, 0.6667, 0.1685], ["C", 0.3333, 0.1667, 0.1685], ["C", 0.5, 0.5, 0.1685], ["C", 0.6667, 0.8333, 0.1685], ["C", 0.5, 1.0, 0.1685], ["C", 0.6667, 0.3333, 0.1685], ["C", 0.8333, 0.6667, 0.1685], ["C", 0.8333, 0.1667, 0.1685], ["Si", 1.0, 0.5, 0.2075], ["Si", 0.1667, 0.8333, 0.2075], ["Si", 0.0, 0.0, 0.2075], ["Si", 0.1667, 0.3333, 0.2075], ["Si", 0.3333, 0.6667, 0.2075], ["Si", 0.3333, 0.1667, 0.2075], ["Si", 0.5, 0.5, 0.2075], ["Si", 0.6667, 0.8333, 0.2075], ["Si", 0.5, 1.0, 0.2075], ["Si", 0.6667, 0.3333, 0.2075], ["Si", 0.8333, 0.6667, 0.2075], ["Si", 0.8333, 0.1667, 0.2075], ["C", 0.1667, 0.6667, 0.2205], ["C", 0.3333, 0.0, 0.2205], ["C", 0.1667, 0.1667, 0.2205], ["C", 0.3333, 0.5, 0.2205], ["C", 0.5, 0.8333, 0.2205], ["C", 0.5, 0.3333, 0.2205], ["C", 0.6667, 0.6667, 0.2205], ["C", 0.8333, 0.0, 0.2205], ["C", 0.6667, 0.1667, 0.2205], ["C", 0.8333, 0.5, 0.2205], ["C", 0.0, 0.8333, 0.2205], ["C", 0.0, 0.3333, 0.2205], ["H", 0.1667, 0.6667, 0.2425], ["H", 0.3333, 0.0, 0.2425], ["H", 0.1667, 0.1667, 0.2425], ["H", 0.3333, 0.5, 0.2425], ["H", 0.5, 0.8333, 0.2425], ["H", 0.5, 0.3333, 0.2425], ["H", 0.6667, 0.6667, 0.2425], ["H", 0.8333, 0.0, 0.2425], ["H", 0.6667, 0.1667, 0.2425], ["H", 0.8333, 0.5, 0.2425], ["H", 0.0, 0.8333, 0.2425], ["H", 0.0, 0.3333, 0.2425], ["Ge", 0.3279, 0.8308, 0.6129], ["O", 0.9778, 0.4961, 0.5967], ["O", 0.8223, 0.7715, 0.8778], ["O", 0.2318, 0.5236, 0.6497], ["Ge", 0.0013, 0.8463, 0.9546], ["O", 0.0108, 0.2479, 0.647], ["O", 0.8224, 0.6007, 0.6972], ["Ge", 0.3809, 0.7886, 0.9441], ["Ge", 0.8768, 0.6674, 0.6637], ["O", 0.369, 0.6226, 0.6992], ["O", 0.3174, 0.1875, 0.9639], ["O", 0.1926, 0.6821, 0.787], ["O", 0.1732, 0.3583, 0.598], ["O", 0.2763, 0.9498, 0.7007], ["O", 0.0595, 0.039, 0.8754], ["O", 0.3678, 0.4204, 0.924], ["Si", 0.8435, 0.5101, 0.6092], ["O", 0.54, 0.4575, 0.8198], ["O", 0.8468, 0.6032, 0.8242], ["O", 0.8312, 0.1413, 0.9652], ["O", 0.7814, 0.314, 0.9144], ["O", 0.6651, 0.8115, 0.5978], ["O", 0.3235, 0.8411, 0.6483], ["O", 0.3059, 0.3074, 0.6429], ["O", 0.8088, 0.3288, 0.6813], ["O", 0.6309, 0.61, 0.9138], ["Ge", 0.591, 0.1312, 0.8382], ["O", 0.3012, 0.6517, 0.9686], ["Ge", 0.5485, 0.6259, 0.8246], ["O", 0.4236, 0.0889, 0.822], ["O", 0.9914, 0.8831, 0.829], ["O", 0.7688, 0.7222, 0.6462], ["O", 0.1649, 0.3377, 0.9682], ["Ge", 0.201, 0.8211, 0.6744], ["Ge", 0.4155, 0.1095, 0.7854], ["O", 0.6412, 0.7952, 0.7234], ["Ge", 0.461, 0.0665, 0.7068], ["O", 0.7532, 0.0104, 0.7638], ["Ge", 0.8472, 0.4358, 0.9417], ["O", 0.8522, 0.9586, 0.9258], ["O", 0.5908, 0.1482, 0.7753], ["Ge", 0.9714, 0.0795, 0.9007], ["O", 0.8714, 0.1598, 0.5954], ["Ge", 0.8734, 0.5524, 0.7287], ["O", 0.3974, 0.6266, 0.8112], ["O", 0.0686, 0.3653, 0.6991], ["O", 0.8439, 0.653, 0.5965], ["Ge", 0.1197, 0.7809, 0.7706], ["O", 0.0445, 0.6957, 0.7389], ["O", 0.6915, 0.3673, 0.9635], ["Ge", 0.9958, 0.8634, 0.8642], ["Ge", 0.1818, 0.3599, 0.6334], ["Ge", 0.6878, 0.9769, 0.7294], ["O", 0.1151, 0.2049, 0.9193], ["Ge", 0.6586, 0.2523, 0.6594], ["O", 0.2584, 0.9659, 0.77], ["Ge", 0.0958, 0.7447, 0.9087], ["O", 0.6743, 0.8588, 0.9672], ["O", 0.8624, 0.5263, 0.6421], ["O", 0.0095, 0.9993, 0.9693], ["O", 0.2693, 0.7824, 0.9172], ["O", 0.5201, 0.9704, 0.727], ["Ge", 0.538, 0.3683, 0.7438], ["O", 0.7211, 0.4971, 0.7505], ["Ge", 0.6874, 0.4579, 0.8365], ["Ge", 0.8468, 0.1469, 0.6304], ["O", 0.3299, 0.6794, 0.5986], ["O", 0.846, 0.6908, 0.9669], ["Ge", 0.807, 0.8559, 0.6212], ["O", 0.0485, 0.8231, 0.662], ["O", 0.6718, 0.484, 0.8716], ["O", 0.872, 0.1494, 0.8843], ["O", 0.4987, 0.479, 0.5997], ["O", 0.4719, 0.473, 0.729], ["Si", 0.8961, 0.2997, 0.7055], ["O", 0.6455, 0.0153, 0.9245], ["O", 0.9405, 0.5893, 0.9202], ["O", 0.787, 0.9751, 0.6432], ["O", 0.7117, 0.3129, 0.8313], ["O", 0.427, 0.2691, 0.7718], ["O", 0.8233, 0.1249, 0.7113], ["O", 0.5568, 0.6503, 0.8606], ["O", 0.6923, 0.3728, 0.5971], ["Si", 0.8731, 0.7524, 0.81], ["O", 0.3734, 0.6326, 0.757], ["Si", 0.4969, 0.5763, 0.934], ["O", 0.1236, 0.6444, 0.6873], ["Ge", 0.1973, 0.5307, 0.6847], ["O", 0.5838, 0.1042, 0.8738], ["O", 0.4605, 0.9506, 0.9644], ["Ge", 0.4464, 0.3267, 0.6215], ["O", 0.5169, 0.5449, 0.9662], ["O", 0.1444, 0.8253, 0.9681], ["O", 0.5159, 0.2415, 0.7182], ["O", 0.717, 0.7499, 0.8083], ["O", 0.5659, 0.3397, 0.6479], ["Ge", 0.4704, 0.635, 0.728], ["Ge", 0.244, 0.2777, 0.9443], ["O", 0.4846, 0.9798, 0.5989], ["Si", 0.667, 0.6279, 0.8814], ["O", 0.1766, 0.831, 0.5981], ["Ge", 0.72, 0.1476, 0.8986], ["O", 0.0928, 0.7758, 0.8734], ["O", 0.9595, 0.7748, 0.7815], ["O", 0.6771, 0.0455, 0.8223], ["O", 0.984, 0.4775, 0.9661], ["O", 0.0561, 0.8783, 0.9208], ["O", 0.3647, 0.1751, 0.5993], ["O", 0.4762, 0.715, 0.9277], ["O", 0.4641, 0.8699, 0.7864], ["Ge", 0.6362, 0.02, 0.7871], ["O", 0.5368, 0.0882, 0.6744], ["Si", 0.7525, 0.9945, 0.946], ["Si", 0.3546, 0.699, 0.7855], ["O", 0.9663, 0.9582, 0.6004], ["O", 0.7238, 0.2063, 0.6311], ["O", 0.8879, 0.3953, 0.7308]]}, "definitions": "The barrier for holes is the channel's valence edge less the insulator's, and that for electrons is the insulator's conduction edge less the channel's. By our own rule, the glass's valence edge passes over one filled level for every 20 anions, which in oxides usually puts it 0.2 to 0.7 eV under the highest, and with nitrogen can put it further. Its conduction edge passes over up to as many empty levels that are spread over fewer than ten atoms.", "run_times": ["r²SCAN and HSE06 on the channel's crystal (8 atoms): 8 s on 16 vCPUs (Intel Xeon).", "melt, quench and vibrations of the glass with PET-MAD, 6 runs (120 atoms): 2,340 to 3,196 s each on 4 vCPUs (AMD EPYC).", "r²SCAN relaxation of the glass in the DFT code, 6 runs (120 atoms): 107 to 389 s each on 16 vCPUs (AMD EPYC, Intel Xeon).", "levels of the glass in the DFT code, once with HSE06 and twice with dielectric-dependent PBE0, 6 runs (120 atoms): 426 to 855 s each on 16 vCPUs (AMD EPYC, Intel Xeon).", "melt and quench of the insulator on the channel with PET-MAD, 10 runs (285 atoms): 647 to 4,274 s each on 16 vCPUs (AMD EPYC, Intel Xeon).", "r²SCAN relaxation of the stack in the DFT code, 10 runs (381 atoms): 244 to 818 s each on 16 vCPUs (Intel Xeon)."]}